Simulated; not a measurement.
{"formula": "Sc2CrC2", "space_group": "C2/m", "property": "plasma frequency and Fermi velocity", "method": {"name": "r²SCAN", "program": "The DFT code and BoltzTraP2 26.3.1", "known_error": "In our tests on 28 metals, its plasma frequencies missed the measured ones by 13% in the median and were mostly too high, most of all in the magnets Fe and FeSn, at 1.7 and 2.6 times the measured."}, "notes": ["BoltzTraP2 interpolated the bands from 224 irreducible k-points. The sums over the Fermi surface are at 300 K, without spin–orbit coupling. The plasma frequency is Drude's, unscreened. All electrons are taken to have one mean free path λ, which isn't calculated. Correlations that make electrons heavier are left out.", "These are the figures of the magnetic order that is given, and can change much with that order.", "The remaining notes are on the crystal's structure and ground state.", "r²SCAN puts the magnetic metals Cr, Fe and Co too low in energy beside many of their compounds, so one that has been made can seem unstable, most of all where that element is among its competing phases.", "r²SCAN can give a metal moments that are too large, or that the real one lacks, and can choose the wrong order."], "values": {"plasma_frequency_eV": 1.7, "rms_fermi_velocity_1e5_m_per_s": 2.01, "resistivity_times_mean_free_path_1e-16_ohm_m2": 37.7, "lowest_plasma_frequency_eV": 1.45, "highest_plasma_frequency_eV": 1.83, "resistivity_times_mean_free_path_along_best_axis_1e-16_ohm_m2": 33.0, "resistivity_times_mean_free_path_along_worst_axis_1e-16_ohm_m2": 49.9}, "structure": {"cell": {"a": 10.307, "b": 4.695, "c": 6.271, "beta": 116.78}, "sites": [["Sc", "4i", 0.0249, 0, 0.2622], ["Sc", "4i", 0.3244, 0, 0.8914], ["Cr", "4i", 0.3619, 0, 0.377], ["C", "4i", 0.1824, 0, 0.1103], ["C", "4i", 0.4916, 0, 0.7235]], "relaxed_in": "r²SCAN", "starting_structure": "a calculated one from the Alexandria database"}, "ground_state": {"method": "r²SCAN", "program": "dft", "energy_above_hull_meV_per_atom": 67, "magnetic_order": "antiferromagnetic"}, "notes_on_the_results": {"notes": ["The plasma frequency is 1.83 eV along [10−1], 1.79 along b and 1.45 at 24° from the normal to the ab plane, with a root mean square of 1.70. On their own k-mesh, these sums have 0.37 states per eV and atom at the Fermi level.", "The resistivity times λ is 33.0 × 10⁻¹⁶ Ω m² at 9° from a, 34.2 along b and 49.9 at 9° from the normal to the ab plane, with a harmonic mean of 37.7."]}, "run_times": {"this_property": ["r²SCAN single point with band energies, 3 runs (20 atoms, 384 k-points, spin-polarised): from 44 s (bands at 82 k-points) to 1.7 min (bands at 224 k-points) on 16 vCPUs, summing to 4.0 min.", "BoltzTraP2, band interpolation and Boltzmann transport, 2 runs (20 atoms): 4 s (18 bands, 82 irreducible k-points) and 4 s (16 bands, 224 irreducible k-points) on 4 vCPUs (Intel Xeon).", "Together these used 64 vCPU-minutes."]}}